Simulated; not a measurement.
{"formula": "Co2Ta2O7", "space_group": "C2/m", "property": "magnetic ordering temperature, exchange couplings and magnons", "method": {"name": "r²SCAN+U (U = 2.3 eV on Co) fit to collinear orders' energies, with a classical Monte Carlo", "program": "The DFT code and UppASD 6.0.2", "known_error": "On oxides and fluorides with a U it was mostly too low, and came within a quarter of the measured ordering temperature for 7 of 9 in our first test but only 1 of 11 in a second, where it gave 0.1 to 2 times the measured one, and it was far too high for a ferromagnetic iodide."}, "notes": ["The couplings are from the energies of collinear orders, with the relaxed crystal held. 19 runs were made, in cells of up to 22 atoms. The k-meshes have 36 to 75 points.", "The magnons are from linear spin-wave theory without anisotropy.", "The Curie–Weiss temperature is much rougher than an ordering temperature, and can have the wrong sign where couplings compete.", "A coupling's neighbours are the number of such pairs that an atom of its first site has, on average.", "With the same couplings, quantum spins S would have mean-field and Curie–Weiss temperatures (S + 1)/S times as large as these classical ones.", "With a U the couplings and magnons may still be too strong. Classical spins order too low, which can hide that in the temperature.", "The values leave out spin–orbit coupling.", "The remaining notes are on the crystal's structure and ground state.", "In our tests on oxides, the gap in r²SCAN with a U missed measured ones by 0.5 eV on average, and was about as often too wide as too narrow.", "r²SCAN+U can choose the wrong magnetic order, or give one to a crystal that really has none."], "caution": "Some of these results are doubtful; see the notes after them.", "structure": {"cell": {"a": 6.596, "b": 8.561, "c": 5.31, "beta": 100.41}, "sites": [["Co", "4g", 0, 0.3097, 0], ["Ta", "4i", 0.2579, 0, 0.3972], ["O", "2c", 0, 0, 0.5], ["O", "4i", 0.4403, 0, 0.7265], ["O", "8j", 0.2265, 0.1825, 0.2106]], "relaxed_in": "r²SCAN+U (U = 2.3 eV on Co)", "starting_structure": "a guess, made by putting other elements into a known structure and scaling its cell"}, "values": {"neel_temperature_K": 16, "mean_field_temperature_K": 26, "curie_weiss_temperature_K": -22, "model_keeps_the_order": true, "magnon_bandwidth_meV": 5.1, "fastest_magnon_speed_km_per_s": 2.1, "slowest_magnon_speed_km_per_s": 1.2, "mean_spins_with_what_they_induce_μB": {"Co": 3.0}, "chief_couplings": [{"pair": "Co–Co", "distance_Å": 3.26, "neighbours": 1, "spins": "parallel", "J_meV": 0.72}, {"pair": "Co–Co", "distance_Å": 3.45, "neighbours": 2, "spins": "opposed", "J_meV": -2.47}, {"pair": "Co–Co", "distance_Å": 5.3, "neighbours": 1, "spins": "parallel", "J_meV": -0.17}, {"pair": "Co–Co", "distance_Å": 5.4, "neighbours": 4, "spins": "opposed", "J_meV": -0.09}, {"pair": "Co–Co", "distance_Å": 5.81, "neighbours": 2, "spins": "opposed", "J_meV": -0.31}, {"pair": "Co–Co", "distance_Å": 7.15, "neighbours": 4, "spins": "opposed", "J_meV": -0.08}]}, "ground_state": {"method": "r²SCAN+U", "program": "dft", "energy_above_hull_meV_per_atom": 107, "magnetic_order": "antiferromagnetic"}, "notes_on_the_results": {"notes": ["They are fitted to E = −Σ J e·e over pairs of unit vectors, so a positive J favours parallel spins. There are 9 couplings, out to 7.1 Å, which take in those of longer bonds. Of the couplings, 3 are too small to tell from none, and taken as none. The fit has no separate term for one bond within that reach, at 6.82 Å, so its coupling is either missing or taken in by others. The fit misses the energies by 0.10 meV per spin, where those energies span 6.2 meV per spin. With only 7 of the couplings it misses by 0.15, so the others may be standing in for something else, and the results are rough.", "All of one atom's couplings add up to: Co +6.81 meV. In such a sum each counts as positive where it favours this order. In the model, parallel spins lie 6.3 meV per spin above this order, with the structure held.", "In the model this order is stable against every small turn, so no spiral, canting or other order lies lower."]}, "run_times": {"this_property": ["r²SCAN+U single point, 9 runs (spin-polarised): from 18 s (11 atoms, 75 k-points) to 35 s (22 atoms, 36 k-points) on 4 vCPUs (AMD EPYC), summing to 4.0 min.", "r²SCAN+U single point, 10 runs (22 atoms, spin-polarised): from 9 s to 17 s (both of those: 45 k-points) on 16 vCPUs (AMD EPYC), summing to 2.2 min.", "UppASD, classical Heisenberg Monte Carlo temperature scan with the model's ground state and spin waves (4 spins and 28 couplings per cell, supercells of some thousands of spins): 14 s on 16 vCPUs (Intel Xeon).", "Together these used 55 vCPU-minutes."]}}